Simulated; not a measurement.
{"formula": "Rb2BaPa2O7", "space_group": "I4/mmm", "property": "orbital make-up of the electronic states", "method": {"name": "r²SCAN, with Löwdin's projections of the states", "program": "our DFT code", "known_error": "In our tests on 61 crystals, our DFT code and VASP agreed within 0.05 eV on a centre and 1 point on a share nine times in ten, but another choice of orbitals often changes a share by 10 to 60% of itself, and typically moves a centre by 0.1 eV, or by 0.3 for an early metal's d and 0.7 for a metal's p."}, "notes": ["Our DFT code projects the states on free atoms' orbitals, made orthogonal by Löwdin's method, and our own script averages over energy, so counts and shares are approximate.", "A shell's centre is the mean energy of the middle 80% of its filled states, over all its element's atoms, and its marks are the means around their 10% and 90% points. Its count includes its share of the bonds, so a formally empty shell has one too.", "What a shell has below the lowest energy that is counted, as in the 2s bands of N, O and F, is left out, so its count can be short.", "Energies are from the valence-band top, and states are counted down to −12 eV, or −17 for Rb 4p and Ba 5p. A shell may have gaps between its marks, so its centre is a mean and needn't be a level. Weight in a distant band can pull a mark far out, and the centre too.", "In reality the 5f states of Pa are much changed by spin–orbit coupling and by correlation, which are left out, so their figures are only a rough guide.", "The shares of the highest filled and the lowest empty state are means over any states that are degenerate with them. Those within 0.3 eV can differ, since a flatter band nearby can outweigh that state.", "The rest of the states lies in shells that aren't named, such as most elements' outer s, or in no orbital, as between the atoms. Most metals' empty p shells aren't projected on, so their neighbours' counts and shares take in part of that weight.", "The empty d shell of Ba is projected on for the shares, and not for the counts.", "The d shells of Ba and Pa are wide enough to take in part of the neighbours' states, so their weight in the filled states can be too high.", "These states are calculated without spin–orbit coupling, which would split Ba 5p and Rb 4p.", "The remaining notes are on the crystal's structure and ground state.", "Few compounds of Pa have been made, so a missing competing phase is likelier than usual.", "Where empty 5f levels set the gap, that in r²SCAN can be far narrower than a hybrid functional's, and we haven't tested it against measurement.", "With spin–orbit coupling a gap in r²SCAN is usually too narrow, so it needn't be nearer the real one than the gap without."], "values": {"filled_shells": {"Rb 4p": {"electrons_per_atom": 5.9, "centre_eV": -9.76, "lower_mark_eV": -9.9, "upper_mark_eV": -9.7}, "Ba 5p": {"electrons_per_atom": 5.9, "centre_eV": -11.29, "lower_mark_eV": -11.4, "upper_mark_eV": -10.7}, "Pa 6d": {"electrons_per_atom": 1.7, "centre_eV": -2.91, "lower_mark_eV": -4.9, "upper_mark_eV": -1.8}, "Pa 5f": {"electrons_per_atom": 1.5, "centre_eV": -1.67, "lower_mark_eV": -2.8, "upper_mark_eV": -0.4}, "O 2p": {"electrons_per_atom": 4.8, "centre_eV": -1.87, "lower_mark_eV": -3.3, "upper_mark_eV": -0.6}}, "shares_within_0.3_eV_of_the_valence_band_top_percent": {"O 2p": 75, "Pa 5f": 13, "Pa 6d": 1, "Ba 5d": 1, "the rest": 11}, "shares_within_0.3_eV_of_the_conduction_band_bottom_percent": {"Pa 5f": 97, "Ba 5d": 1, "the rest": 1}, "shares_of_the_highest_filled_state_percent": {"O 2p": 78, "Pa 5f": 10, "the rest": 12}, "shares_of_the_lowest_empty_state_percent": {"Pa 5f": 91, "Ba 5d": 6, "Pa 6d": 3}}, "structure": {"cell": {"a": 4.419, "c": 23.03}, "sites": [["Rb", "4e", 0, 0, 0.1938], ["Ba", "2a", 0, 0, 0], ["Pa", "4e", 0, 0, 0.4035], ["O", "2b", 0, 0, 0.5], ["O", "4e", 0, 0, 0.3162], ["O", "8g", 0, 0.5, 0.0858]], "relaxed_in": "r²SCAN", "starting_structure": "a calculated one from the Alexandria database"}, "ground_state": {"method": "r²SCAN", "program": "our DFT code", "energy_above_hull_meV_per_atom": 0, "magnetic_order": "none"}, "notes_on_the_results": {"notes": ["The highest energy at which Rb 4p holds most of the states is −9.64 eV, and the next band begins 5.55 eV above that. The highest energy at which Ba 5p holds most of the states is −11.14 eV, and the next band begins 1.10 eV above that."]}, "run_times": {"this_property": ["Our DFT code, r²SCAN single point with density of states, 2 runs (12 atoms, 6×6×6 k-mesh, 13×13×13 k-mesh for the density of states): 16 to 17 s each on 16 vCPUs (AMD EPYC).", "Of these, the runs added for the analysis of the shells (methods run: r²SCAN) used 4.5 vCPU-minutes.", "Of these, the runs added for the analysis of the band edges (methods run: r²SCAN) used 4.3 vCPU-minutes.", "A calculation may also rest on runs that weren't added for it."]}}